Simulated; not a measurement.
{"material": "amorphous SiO₂/largely crystalline HfO₂ with an oxide layer of Sm, at 3.6×10¹⁴ cations/cm²", "family": "thinner and thicker dipole layers between amorphous silica and largely crystalline hafnia", "design": {"dopant": "Sm", "codopant": null, "share": 50, "cations": 4}, "added_cations_1e14_per_cm2": {"Sm": 3.63}, "method": "Learned potentials made this structure. NEP89 quenched the two films, and PET-MAD relaxed them, and then, with every mass set to 25 u, melted the middle of the stack at 5000 K, held it at 3200 K for 4.5 ps, cooled it to 1400 K in 9 ps and then to 100 K, and relaxed it. r²SCAN in our DFT code at 500 eV (PAW, Γ point, dipole correction) then relaxed it for up to 12 steps, towards 0.12 eV/Å. Atoms tagged 0 stayed where the potentials put them, and those tagged 2 moved as one body. The undoped stacks' and crystalline oxides' values were calculated beforehand in our DFT code, with the same PAW files. A threshold shift is the vacuum step of a blank, which is the same stack with a layer of HfO₂, less this stack's. The learned potential is poor for open 4f shells, so it melted Y in place of Sm, and only the DFT relaxation tells the two apart. There Sm is trivalent, with its 4f electrons held in the core, so their levels are left out of the gap. The blank's layer has as many cations as this one. What HSE06 adds to the blank is taken from a blank with eight. No cell was tested for whether bonds still join the silica to the hafnia.", "check_against_measurements": "At this dose the method failed its check. With La, Al and Y, mean shifts from the blank were 0.165 V off, where predicting no shift gives 0.166, though the three came out in the measured order. From the stack with no layer, which wasn't the check's zero, they were 0.05 V off. The measured values were interpolated or scaled from other doses, and the other elements and quantities are unchecked at this one. No measured shift was compared for Sm.", "limits": "There is no silicon channel, gate metal or fixed charge, and the layer was put at the interface by hand. The potentials have no explicit long-range electrostatics. PET-MAD's energies favour large dipoles more than r²SCAN's do, so it probably exaggerates differences between layers. The slab's free faces can set its gap. The melt's height is fixed by an assumed volume for each oxide, which the added thickness mostly repeats.", "note": "This is one small glass. Its step scatters from glass to glass by 0.6 to 1.2 V, depending on the layer, so only the mean of many is a prediction. A state's shares are as our DFT code divides it among the atoms, and another division would give other shares.", "caution": "Some of these results are doubtful; see the notes after them.", "zero_of_the_shifts": "The blank only adds HfO₂ to HfO₂, which should shift nothing, yet its vacuum step lies 0.21 ± 0.05 V from that of the stack with no layer, for an unknown cause. So the zero of these shifts is unsure by about that much, and those from the blank were mostly more negative than the measured ones.", "threshold_shift_of_all_cells_V": {"mean": -0.344, "standard_error": 0.074, "cells": 128, "mean_from_the_stack_with_no_layer": -0.13}, "r2SCAN": {"vacuum_step_hafnia_less_silica_eV": -1.203, "slab_gap_eV": 2.157, "highest_filled_state_shares": {"O": 0.93, "Si": 0.07, "Hf": 0.0, "Sm": 0.0}, "lowest_empty_state_shares": {"O": 0.5, "Si": 0.5, "Hf": 0.0, "Sm": 0.0}, "threshold_shift_V": 0.442, "largest_force_left_eV_per_angstrom": 0.102, "dopants": {"Sm": {"effective_coordination_number": 5.14, "oxygen_bond_angstrom": 2.301, "share_of_its_oxygens_on_Si": 0.47, "share_of_its_oxygens_on_Hf": 0.79}}, "Si_O_Si_bridges": 42, "oxygens_on_one_Si": 11, "O_O_bonds": 0}, "structure_from_the_learned_potentials": {"cell_angstrom": [10.5, 10.5, 28.0], "elements": "O Si O O O Si Si Si Si O O Si O O Si O O Si O O O Si O O O O O Si Si Si O O O O O Si O Si O Si O O O Si Si O O O Si Si O O Si O Si O O O O O O Si O O Si O O O O O O Si Hf O O Hf O Hf O Hf O O Hf O Hf O O O O O Hf Hf Hf O O Hf O O O Hf O Hf O Hf O O O O Hf Hf Hf Hf O Hf O O O Hf O O O O O Hf O Hf O O O O Hf O O O O Hf O O O O O Hf O O O Sm Sm Sm O O O O O Sm", "tags": "0001011010000111101011011110001101000101110000011001111010000110010101112222112111222211111122212211222211112211122221122121221111122111212222111111111111", "positions_angstrom": [[9.705, 2.914, 5.351], [5.353, 4.503, 6.762], [2.316, 9.972, 5.876], [5.923, 3.832, 10.709], [0.91, 6.389, 7.692], [9.119, 7.245, 11.568], [5.326, 0.108, 11.818], [0.956, 6.766, 6.092], [1.434, 8.511, 11.221], [6.154, 0.969, 7.958], [7.594, 1.298, 5.789], [10.492, 2.656, 8.502], [0.578, 3.699, 7.406], [6.188, 8.958, 8.87], [4.7, 2.751, 10.868], [1.772, 7.44, 10.061], [1.611, 10.008, 10.456], [9.18, 1.547, 6.128], [4.677, 10.283, 10.37], [6.654, 5.392, 6.383], [0.956, 4.322, 11.892], [3.222, 9.217, 13.829], [1.204, 1.643, 8.879], [9.127, 4.548, 14.741], [8.529, 7.167, 13.098], [5.1, 1.704, 12.038], [9.487, 5.774, 10.958], [7.882, 5.614, 7.388], [3.874, 9.891, 6.412], [2.011, 6.292, 8.877], [10.424, 8.218, 11.663], [6.248, 6.368, 9.918], [5.508, 2.968, 6.245], [3.166, 5.807, 12.235], [10.183, 0.298, 5.778], [0.75, 9.684, 6.341], [4.953, 0.424, 5.71], [7.032, 7.732, 9.317], [9.308, 1.839, 7.726], [2.442, 4.712, 11.349], [0.172, 2.47, 14.074], [3.318, 3.356, 11.41], [0.666, 5.363, 5.269], [6.073, 1.426, 6.392], [3.725, 6.947, 6.575], [9.153, 5.271, 6.544], [5.13, 4.514, 8.383], [2.182, 4.945, 9.716], [9.987, 4.256, 11.225], [10.303, 4.247, 6.085], [4.221, 5.457, 6.117], [10.018, 3.359, 9.858], [1.502, 0.107, 9.031], [7.84, 1.235, 16.84], [6.284, 4.826, 9.476], [3.804, 10.355, 7.977], [8.991, 3.562, 12.293], [2.442, 7.147, 5.639], [4.506, 8.368, 6.338], [0.769, 9.697, 7.975], [0.193, 8.203, 5.876], [7.991, 0.887, 15.242], [6.072, 7.064, 13.948], [7.91, 7.113, 8.039], [4.909, 0.551, 8.926], [2.256, 8.854, 12.547], [7.689, 4.542, 8.609], [4.396, 2.03, 9.437], [3.37, 6.848, 8.171], [4.631, 9.715, 13.047], [8.107, 7.986, 10.565], [9.263, 3.171, 13.853], [0.992, 6.468, 22.292], [0.984, 2.466, 20.724], [0.992, 4.992, 20.908], [4.49, 1.214, 22.304], [1.363, 6.045, 17.46], [2.793, 10.062, 17.14], [2.741, 5.318, 22.724], [0.991, 2.169, 18.584], [6.031, 4.884, 15.303], [4.61, 8.883, 17.05], [6.239, 3.878, 21.198], [6.242, 0.066, 22.731], [0.988, 1.211, 22.304], [7.988, 10.245, 20.91], [6.368, 6.383, 18.635], [3.402, 7.877, 14.666], [4.206, 6.062, 17.367], [0.932, 8.872, 17.042], [6.084, 4.797, 17.347], [4.464, 2.116, 18.638], [7.99, 6.467, 22.295], [4.486, 7.715, 20.717], [0.99, 10.246, 20.903], [2.764, 4.632, 17.141], [2.738, 2.508, 22.678], [7.985, 2.468, 20.719], [8.038, 2.169, 14.284], [9.84, 10.148, 17.155], [6.242, 7.757, 22.672], [7.989, 1.216, 22.303], [4.491, 10.242, 20.915], [2.74, 3.876, 21.203], [9.795, 3.564, 19.043], [2.694, 3.57, 19.02], [9.317, 10.461, 15.189], [6.662, 10.436, 15.123], [6.24, 9.129, 21.2], [9.739, 9.132, 21.189], [6.192, 10.235, 17.27], [7.592, 5.941, 14.682], [9.726, 1.086, 18.586], [4.49, 6.462, 22.299], [2.734, 7.76, 22.669], [9.732, 2.512, 22.68], [7.986, 7.717, 20.71], [0.839, 7.589, 18.603], [1.047, 3.385, 16.93], [9.741, 5.323, 22.722], [4.489, 4.991, 20.909], [6.196, 3.588, 19.112], [9.74, 7.763, 22.659], [4.65, 7.607, 18.581], [4.486, 2.464, 20.719], [2.738, 9.128, 21.195], [8.045, 6.489, 16.503], [2.87, 4.275, 15.186], [9.753, 8.923, 19.03], [2.763, 8.572, 18.916], [8.01, 7.597, 18.502], [9.741, 0.068, 22.72], [6.24, 5.316, 22.723], [2.701, 0.918, 18.787], [7.997, 9.115, 17.171], [7.99, 2.38, 18.606], [2.735, 0.066, 22.723], [6.238, 8.906, 19.038], [7.989, 4.995, 20.907], [0.992, 7.717, 20.706], [6.237, 2.509, 22.673], [9.738, 3.88, 21.203], [7.875, 3.84, 17.245], [6.262, 1.079, 18.788], [2.729, 10.407, 14.87], [7.007, 8.92, 13.521], [4.132, 5.958, 14.165], [9.802, 4.89, 17.127], [9.627, 6.428, 18.673], [6.863, 10.235, 11.945], [4.42, 0.853, 16.966], [1.148, 0.882, 16.818], [4.537, 3.478, 17.188], [1.905, 2.171, 15.084]]}, "structure_after_r2SCAN": {"cell_angstrom": [10.5, 10.5, 28.0], "elements": "O Si O O O Si Si Si Si O O Si O O Si O O Si O O O Si O O O O O Si Si Si O O O O O Si O Si O Si O O O Si Si O O O Si Si O O Si O Si O O O O O O Si O O Si O O O O O O Si Hf O O Hf O Hf O Hf O O Hf O Hf O O O O O Hf Hf Hf O O Hf O O O Hf O Hf O Hf O O O O Hf Hf Hf Hf O Hf O O O Hf O O O O O Hf O Hf O O O O Hf O O O O Hf O O O O O Hf O O O Sm Sm Sm O O O O O Sm", "tags": "0001011010000111101011011110001101000101110000011001111010000110010101112222112111222211111122212211222211112211122221122121221111122111212222111111111111", "positions_angstrom": [[9.705, 2.914, 5.351], [5.353, 4.503, 6.762], [2.316, 9.972, 5.876], [5.868, 3.803, 10.712], [0.91, 6.389, 7.692], [9.267, 7.23, 11.337], [5.395, 0.107, 11.785], [0.956, 6.766, 6.092], [1.484, 8.558, 11.11], [6.154, 0.969, 7.958], [7.594, 1.298, 5.789], [10.492, 2.656, 8.502], [0.578, 3.699, 7.406], [6.148, 8.912, 8.837], [4.639, 2.719, 10.871], [1.784, 7.402, 10.05], [1.79, 10.019, 10.368], [9.18, 1.547, 6.128], [4.741, 10.282, 10.345], [6.654, 5.392, 6.383], [0.964, 4.499, 11.842], [3.362, 9.079, 13.64], [1.204, 1.643, 8.879], [9.405, 4.412, 14.551], [8.883, 6.928, 12.886], [4.993, 1.67, 12.059], [9.65, 5.858, 10.565], [7.882, 5.614, 7.388], [3.874, 9.891, 6.412], [2.011, 6.292, 8.877], [10.414, 8.385, 11.418], [6.261, 6.334, 9.932], [5.508, 2.968, 6.245], [3.314, 5.825, 12.007], [10.183, 0.298, 5.778], [0.75, 9.684, 6.341], [4.953, 0.424, 5.71], [6.998, 7.713, 9.302], [9.308, 1.839, 7.726], [2.47, 4.729, 11.26], [0.282, 2.313, 13.572], [3.238, 3.31, 11.404], [0.666, 5.363, 5.269], [6.073, 1.426, 6.392], [3.725, 6.947, 6.575], [9.153, 5.271, 6.544], [5.13, 4.514, 8.383], [2.189, 4.898, 9.633], [10.042, 4.373, 11.089], [10.303, 4.247, 6.085], [4.221, 5.457, 6.117], [10.047, 3.341, 9.852], [1.61, 0.125, 8.95], [8.337, 1.017, 16.493], [6.279, 4.795, 9.481], [3.804, 10.355, 7.977], [8.968, 3.774, 12.138], [2.442, 7.147, 5.639], [4.506, 8.368, 6.338], [0.769, 9.697, 7.975], [0.193, 8.203, 5.876], [8.182, 0.768, 14.895], [6.404, 7.11, 13.826], [7.91, 7.113, 8.039], [4.909, 0.551, 8.926], [2.282, 8.764, 12.46], [7.689, 4.542, 8.609], [4.348, 2.017, 9.428], [3.37, 6.848, 8.171], [4.746, 9.576, 12.884], [8.036, 7.982, 10.617], [9.407, 3.109, 13.573], [1.193, 6.209, 21.929], [1.184, 2.207, 20.361], [1.192, 4.732, 20.545], [4.691, 0.955, 21.941], [1.654, 5.84, 17.219], [2.943, 9.858, 16.788], [2.942, 5.059, 22.361], [1.187, 1.923, 18.226], [6.302, 4.696, 14.921], [4.793, 8.681, 16.716], [6.44, 3.618, 20.835], [6.443, -0.193, 22.367], [1.189, 0.952, 21.94], [8.189, 9.986, 20.546], [6.55, 6.15, 18.324], [3.516, 7.769, 14.515], [4.46, 5.867, 16.926], [1.097, 8.668, 16.67], [6.329, 4.59, 16.994], [4.675, 1.913, 18.26], [8.191, 6.208, 21.931], [4.687, 7.456, 20.353], [1.191, 9.987, 20.539], [3.012, 4.421, 16.802], [2.939, 2.249, 22.315], [8.186, 2.208, 20.355], [8.201, 2.098, 14.007], [9.978, 9.962, 16.807], [6.443, 7.498, 22.309], [8.19, 0.957, 21.939], [4.692, 9.983, 20.552], [2.941, 3.617, 20.839], [10.014, 3.32, 18.692], [2.931, 3.336, 18.666], [9.342, 10.153, 14.655], [6.768, 10.447, 14.852], [6.44, 8.87, 20.837], [9.94, 8.873, 20.825], [6.341, 10.001, 16.873], [7.823, 5.82, 14.392], [9.947, 0.824, 18.336], [4.691, 6.203, 21.936], [2.934, 7.501, 22.306], [9.933, 2.253, 22.317], [8.186, 7.458, 20.346], [1.04, 7.411, 18.243], [1.323, 3.159, 16.576], [9.942, 5.063, 22.359], [4.69, 4.732, 20.546], [6.384, 3.356, 18.754], [9.941, 7.504, 22.296], [4.846, 7.379, 18.217], [4.687, 2.204, 20.356], [2.939, 8.869, 20.831], [8.189, 6.257, 16.257], [3.063, 4.152, 14.844], [9.916, 8.731, 18.645], [2.959, 8.355, 18.57], [8.19, 7.382, 18.141], [9.942, -0.191, 22.357], [6.441, 5.057, 22.359], [2.871, 0.694, 18.418], [8.152, 8.89, 16.773], [8.221, 2.138, 18.26], [2.936, -0.194, 22.36], [6.427, 8.671, 18.68], [8.19, 4.736, 20.544], [1.193, 7.458, 20.342], [6.438, 2.249, 22.31], [9.939, 3.62, 20.84], [8.066, 3.58, 16.904], [6.507, 0.87, 18.339], [2.883, 10.279, 14.647], [7.53, 8.915, 13.218], [4.402, 5.876, 13.939], [10.057, 4.683, 16.795], [9.837, 6.256, 18.355], [6.964, 10.429, 11.83], [4.59, 0.644, 16.639], [1.237, 0.674, 16.464], [4.771, 3.273, 16.804], [2.092, 2.035, 14.641]]}, "notes_on_the_results": {"known_limit": "Where our DFT code holds a lanthanide's 4f shell in the core, it uses pslibrary's PAW files with an added f projector. That projector was set by agreement with VASP, so a repeat in VASP isn't wholly independent. "}, "run_times": ["melt and quench of 2 cells with the learned potential PET-MAD, 64 runs (154 atoms): 2,962 to 6,970 s each on 4 vCPUs (AMD EPYC).", "r²SCAN relaxation in our DFT code, 128 runs (154 atoms): 125 to 928 s each on 16 vCPUs (AMD EPYC, Intel Xeon).", "HSE06 single point in our DFT code, 4 runs (154 atoms): 391 to 704 s each on 16 vCPUs (AMD EPYC, Intel Xeon)."]}